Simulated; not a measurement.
{"conductor": "Ir (fcc)", "grain_boundary": "asymmetric 52.2° boundary (3 -4 0)/(2 -11 10) (Σ75)", "guest": "C", "series": ["One C atom in each repeat of the asymmetric 52.2° boundary (3 -4 0)/(2 -11 10) (Σ75) of Ir (fcc)"], "method_of_the_energies": "Plane-wave PAW DFT in our DFT code, at 0 K, without vibrations or spin–orbit coupling. The periodic cell has 241 atoms, and two boundaries about 16 Å apart, which an inversion makes alike. r²SCAN relaxed its atoms (to 0.015 eV/Å, on a coarser mesh, and without the program's test for saddles) and its third vector. The energies are single points on a mesh of 18 k-points in the whole zone, in a single layer along the normal, with a Gaussian smearing of 0.15 eV extrapolated to none, and with the search for lower electronic states on. Those in PBEsol and RPBE are on r²SCAN's structures, scaled evenly to each method's own bulk volume. The plane waves fade out smoothly around 570 eV in r²SCAN, 510 eV in PBEsol and 510 eV in RPBE. The segregation energy is the cost of moving the guest to the boundary from the perfect crystal, so a negative one favours the boundary. In the perfect crystal the guest has the lowest of 3 forms that r²SCAN relaxed, in holes that a learned potential proposed or in an atom's place. That cell is fixed, and has 144 sites and 70 k-points. Any of the host's atoms that are gained or lost count at the bulk's energy. The clean boundary has the same cutoffs and k-points.", "method_of_the_resistance": "Landauer transmission at zero bias between two semi-infinite perfect crystals, from plane-wave PAW DFT in our DFT code, in r²SCAN, PBEsol, LAK (the meta-GGA of Lebeda, Aschebrock and Kümmel) and PBEsol+SOC (with spin–orbit coupling), all on one structure. The junction's potential comes from a slab of 355 atoms, with about 15 Å or more of each crystal, k-points that span 38 Å or more, a Gaussian smearing of 0.1 eV and no search for lower electronic states. Each crystal's potential comes from a bulk run of its own. The plane waves fade out smoothly around 570 eV in r²SCAN, 510 eV in PBEsol, 570 eV in LAK and 510 eV in PBEsol+SOC. The conductance per area, G, is averaged over the electrons' energies at 300 K, with the atoms at rest, and is summed over 42 inequivalent k-points in r²SCAN, on a fixed mesh of 10×8. With G₁ and G₂ the perfect crystals' ballistic conductances, the specific resistance is 1/G − (1/G₁ + 1/G₂)/2, a formula that takes the arriving electrons' directions to be randomised. 1 fΩ m² is 10⁻¹⁵ Ω m². The junction is one boundary of the periodic cell, cut midway to the next on each side, and not relaxed again. The program's second, refined self-consistent run was left out.", "structure_found_by": "The clean boundary is the lowest that r²SCAN relaxed after a search on learned potentials. The learned potential PET-MAD relaxed one C atom in each of 183 of the boundary's holes, which gave 160 unlike sites that lie within 4 Å of its plane and beside a disturbed atom. This series takes that potential's three lowest, and others spread evenly over its ranks. This one was number 19 from the lowest, and r²SCAN relaxed it, with no annealing. The guests repeat with the cell.", "tests": "For three lone O and C atoms at such boundaries in Ru and Cu, finer meshes at the boundary changed the segregation energy by at most 0.025 eV (2.5%). A finer sum over k-points, with 15 Å of each crystal in place of 11, changed the added resistance by at most 3% of itself. Thicker grains weren't tested with a guest. Without one, grains about 1.7 times as thick changed the resistance by 7% in MoSi2, by 4% in Cu and by under 2% in seven other conductors. On 15 ordered grain boundaries in 11 conductors, 25 Å of each crystal in the slab changed the resistance by at most 0.5%. As a second code, SIESTA with TBtrans repeated 21 of our smaller general boundaries and faults in PBEsol, on the same structures and by the same formula. Of those, 9 had guests, and all were drawn at random. Our DFT code's whole resistance differed from SIESTA's by a median 0.9%, and by at most 19%.", "lab_check": "We found no usable measurement of what a known amount of an impurity adds to a boundary's resistance. On elemental metals' clean boundaries this method missed its lab check, as in earlier studies, since real polycrystals resisted up to several times as much. These energies haven't been compared with measurements.", "geometry": {"chosen": "At random, from the boundaries with unlike planes on the two sides that fit a small periodic cell, are turned by over 15° and lie over 10° from a symmetric one, leaving out those near Σ3 to Σ11. It stands for a general boundary, but isn't a draw from a real film's.", "lower grain": {"plane": "(3 -4 0)", "along_x": "[4 3 1]"}, "upper grain": {"plane": "(2 -11 10)", "along_x": "[5 0 -1]"}, "disorientation_deg": 52.2, "that_smallest_equivalent_rotation's_axis_from_the_boundary's_normal_deg": 90, "sigma": 75, "largest_strain_of_either_grain_in_the_plane_percent": 0.0, "r²SCAN_lattice_constants_A": [3.845, 3.845, 3.845]}, "guests_per_nm2": 0.9, "segregation_energy_eV": {"r²SCAN": -1.45, "PBEsol": -1.21, "RPBE": -1.22}, "resistance": {"r²SCAN": {"specific_resistance_fOhm_m2": 0.612, "conductance_per_fOhm_m2": 0.9041, "perfect_crystal's_ballistic_conductance_per_fOhm_m2": {"lower grain": 2.04, "upper grain": 2.01}, "percent_of_channels_reflected": {"lower grain": 55.7, "upper grain": 55.0}, "percent_that_must_reflect_for_want_of_a_channel_at_the_same_wavevector_of_this_cell": {"lower grain": 4.0, "upper grain": 3.0}, "change_in_the_resistance_on_every_other_k_point_percent": 0.3}, "PBEsol": {"specific_resistance_fOhm_m2": 0.598, "conductance_per_fOhm_m2": 0.92, "perfect_crystal's_ballistic_conductance_per_fOhm_m2": {"lower grain": 2.06, "upper grain": 2.03}, "percent_of_channels_reflected": {"lower grain": 55.3, "upper grain": 54.7}, "percent_that_must_reflect_for_want_of_a_channel_at_the_same_wavevector_of_this_cell": {"lower grain": 4.0, "upper grain": 3.0}, "change_in_the_resistance_on_every_other_k_point_percent": 0.3}, "LAK": {"specific_resistance_fOhm_m2": 0.643, "conductance_per_fOhm_m2": 0.8732, "perfect_crystal's_ballistic_conductance_per_fOhm_m2": {"lower grain": 2.01, "upper grain": 1.97}, "percent_of_channels_reflected": {"lower grain": 56.5, "upper grain": 55.7}, "percent_that_must_reflect_for_want_of_a_channel_at_the_same_wavevector_of_this_cell": {"lower grain": 4.0, "upper grain": 3.0}, "change_in_the_resistance_on_every_other_k_point_percent": 0.2}, "PBEsol+SOC": {"specific_resistance_fOhm_m2": 0.637, "conductance_per_fOhm_m2": 0.8664, "perfect_crystal's_ballistic_conductance_per_fOhm_m2": {"lower grain": 1.95, "upper grain": 1.92}, "percent_of_channels_reflected": {"lower grain": 55.5, "upper grain": 54.9}, "percent_that_must_reflect_for_want_of_a_channel_at_the_same_wavevector_of_this_cell": {"lower grain": 4.0, "upper grain": 3.0}, "change_in_the_resistance_on_every_other_k_point_percent": -0.1}}, "its_range_across_methods_as_percent_of_their_mean": 7.2, "resistivity_that_one_such_boundary_across_a_line_every_10_nm_would_add_uOhm_cm": {"r²SCAN": 6.12, "PBEsol": 5.98, "LAK": 6.43, "PBEsol+SOC": 6.37}, "the_clean_boundary": {"r²SCAN_energy_J_m2": 1.83, "specific_resistance_fOhm_m2": {"r²SCAN": 0.587, "PBEsol": 0.573, "LAK": 0.616, "PBEsol+SOC": 0.612}}, "added_resistance": {"fOhm_m2": {"r²SCAN": 0.025, "PBEsol": 0.025, "LAK": 0.027, "PBEsol+SOC": 0.026}, "as_percent_of_the_clean": {"r²SCAN": 4.3, "PBEsol": 4.4, "LAK": 4.3, "PBEsol+SOC": 4.2}, "agreement": "Every method has the resistance rise.", "fOhm_m2_on_every_other_k_point": {"r²SCAN": 0.027, "PBEsol": 0.026, "LAK": 0.028, "PBEsol+SOC": 0.025}}, "the_boundary": {"about": "In r²SCAN, against the perfect crystal with as many atoms. An atom is disturbed if its dozen or so nearest neighbours lie, as a root mean square, over 0.27 Å from their places on either side. Those counts, the distances and the holes are of the host's atoms alone. A guest's neighbours reach to 1.25 times its shortest bond to another element, allowing for the atoms' sizes.", "guests": [{"height_over_the_boundary's_plane_A": -0.1, "neighbours_A": [["Ir", 1.93], ["Ir", 1.93], ["Ir", 1.96], ["Ir", 2.0]], "Voronoi_volume_A3": 11.6, "Bader_charge_e": -0.51}], "the_guest_in_the_bulk": {"sort": "an added atom", "neighbours_A": [["Ir", 2.03], ["Ir", 2.03], ["Ir", 2.03], ["Ir", 2.03], ["Ir", 2.03], ["Ir", 2.03]], "Voronoi_volume_A3": 8.4, "Bader_charge_e": -0.67}, "farthest_that_a_host_atom_moved_A": 0.28, "with_the_guests": {"repeat's_area_A2": 110.9, "excess_volume_A3_per_A2": 0.41, "disturbed_atoms_per_nm2": 36.1, "thickness_of_their_layer_A": 7.7, "change_in_pairs_within_3.28_A_per_nm2": {"Ir–Ir": -25.3}, "shortest_distances_A": {"Ir–Ir": {"here": 2.48, "in_the_bulk": 2.72}}, "roomiest_hole's_distance_to_its_atoms_A": {"here": 2.31, "in_the_bulk": 1.92}}, "clean": {"repeat's_area_A2": 110.9, "excess_volume_A3_per_A2": 0.33, "disturbed_atoms_per_nm2": 36.1, "thickness_of_their_layer_A": 7.7, "change_in_pairs_within_3.28_A_per_nm2": {"Ir–Ir": -25.3}, "shortest_distances_A": {"Ir–Ir": {"here": 2.49, "in_the_bulk": 2.72}}, "roomiest_hole's_distance_to_its_atoms_A": {"here": 2.28, "in_the_bulk": 1.92}}}, "structure": {"repeat_in_the_plane_A": [[9.8028, 0.0, 0.0], [2.2622, 11.3109, 0.0]], "lower_crystal": {"fills_the_heights_below_A": 0.0, "vectors_A": [[0.7541, 3.7703, 0.0], [-9.0487, 3.7703, 0.0], [-2.6392, 0.5278, 0.3845]], "atoms_A": [["Ir", 2.074, 3.506, -0.192]]}, "atoms_between_A": [["Ir", 9.999, 7.808, 0.181], ["Ir", 8.481, 0.265, 0.189], ["Ir", 9.239, 4.029, 0.218], ["Ir", 7.346, 8.316, 0.555], ["Ir", 5.844, 0.797, 0.587], ["Ir", 6.602, 4.57, 0.589], ["Ir", 4.71, 8.854, 0.934], ["Ir", 3.204, 1.324, 0.959], ["Ir", 3.946, 5.102, 0.969], ["Ir", 2.067, 9.399, 1.321], ["Ir", 1.315, 5.617, 1.341], ["Ir", 0.557, 1.849, 1.368], ["Ir", 8.491, 6.149, 1.713], ["Ir", 9.227, 9.914, 1.717], ["Ir", 7.732, 2.363, 1.771], ["Ir", 6.587, 10.441, 2.089], ["Ir", 5.093, 2.914, 2.11], ["Ir", 5.851, 6.669, 2.117], ["Ir", 3.179, 7.211, 2.462], ["Ir", 3.951, 10.976, 2.502], ["Ir", 2.451, 3.433, 2.517], ["Ir", 10.376, 7.772, 2.861], ["Ir", 8.855, 0.182, 2.883], ["Ir", 9.615, 3.949, 2.892], ["Ir", 6.998, 4.472, 3.255], ["Ir", 7.743, 8.24, 3.259], ["Ir", 6.226, 0.687, 3.303], ["Ir", 5.062, 8.767, 3.593], ["Ir", 4.337, 5.031, 3.653], ["Ir", 3.566, 1.255, 3.663], ["Ir", 0.946, 1.738, 4.038], ["Ir", 2.451, 9.383, 4.039], ["Ir", 1.698, 5.554, 4.042], ["Ir", 8.903, 6.074, 4.387], ["Ir", 9.604, 9.865, 4.433], ["Ir", 8.083, 2.179, 4.548], ["Ir", 6.953, 10.287, 4.719], ["Ir", 5.464, 2.829, 4.76], ["Ir", 6.261, 6.56, 4.773], ["Ir", 2.818, 3.392, 5.134], ["Ir", 3.575, 7.231, 5.137], ["Ir", 4.394, 10.948, 5.262], ["Ir", 10.789, 7.716, 5.488], ["Ir", 10.002, 3.781, 5.596], ["Ir", 7.426, 4.42, 5.894], ["Ir", 6.195, 0.641, 5.96], ["Ir", 8.215, 8.263, 6.11], ["Ir", 5.549, 8.59, 6.17], ["Ir", 4.85, 4.708, 6.412], ["Ir", 9.744, 1.273, 6.451], ["Ir", 2.453, 9.799, 6.628], ["C", 3.668, 6.276, 6.811], ["Ir", 2.026, 5.269, 6.942], ["Ir", 9.379, 5.948, 6.958], ["Ir", 3.795, 1.98, 6.986], ["Ir", 6.369, 10.727, 7.205], ["Ir", 6.765, 6.476, 7.365], ["Ir", 7.514, 2.425, 7.526], ["Ir", 10.149, 11.052, 7.642], ["Ir", 10.364, 8.379, 7.893], ["Ir", 1.403, 2.985, 7.961], ["Ir", 1.784, 0.311, 8.06], ["Ir", 4.375, 8.997, 8.37], ["Ir", 4.592, 6.316, 8.543], ["Ir", 5.2, 3.524, 8.616], ["Ir", 5.646, 0.912, 8.642], ["Ir", 8.163, 9.504, 8.738], ["Ir", 8.984, 4.168, 9.02], ["Ir", 9.358, 1.461, 9.134], ["Ir", 8.567, 6.893, 9.142], ["Ir", 2.157, 10.039, 9.319], ["Ir", 2.456, 7.394, 9.504], ["Ir", 2.809, 4.702, 9.532], ["Ir", 3.287, 2.007, 9.641], ["Ir", 5.958, 10.621, 9.833], ["Ir", 6.265, 7.918, 9.931], ["Ir", 6.664, 5.269, 10.01], ["Ir", 7.099, 2.593, 10.172], ["Ir", 9.715, 11.161, 10.337], ["Ir", 10.062, 8.5, 10.543], ["Ir", 10.433, 5.804, 10.63], ["Ir", 1.007, 3.113, 10.676], ["Ir", 1.4, 0.426, 10.818], ["Ir", 4.044, 9.042, 11.008], ["Ir", 4.371, 6.354, 11.147], ["Ir", 4.781, 3.67, 11.218], ["Ir", 5.169, 0.975, 11.345], ["Ir", 7.786, 9.593, 11.491], ["Ir", 8.181, 6.91, 11.697], ["Ir", 8.551, 4.22, 11.723], ["Ir", 8.926, 1.512, 11.861], ["Ir", 11.578, 10.157, 12.035], ["Ir", 2.151, 7.465, 12.174], ["Ir", 2.529, 4.763, 12.26], ["Ir", 2.894, 2.083, 12.363], ["Ir", 5.536, 10.703, 12.519], ["Ir", 5.908, 8.012, 12.664], ["Ir", 6.288, 5.323, 12.772], ["Ir", 6.667, 2.638, 12.881], ["Ir", 9.308, 11.254, 13.019], ["Ir", 9.679, 8.575, 13.199], ["Ir", 10.065, 5.875, 13.307], ["Ir", 0.636, 3.183, 13.386], ["Ir", 1.028, 0.505, 13.538], ["Ir", 3.659, 9.131, 13.698], ["Ir", 4.027, 6.433, 13.826], ["Ir", 4.414, 3.734, 13.922], ["Ir", 4.794, 1.052, 14.047], ["Ir", 7.424, 9.677, 14.188], ["Ir", 7.795, 6.989, 14.343], ["Ir", 8.185, 4.293, 14.413], ["Ir", 8.557, 1.602, 14.556], ["Ir", 11.197, 10.231, 14.706], ["Ir", 1.778, 7.541, 14.831], ["Ir", 2.152, 4.845, 14.941], ["Ir", 2.527, 2.158, 15.067], ["Ir", 5.166, 10.782, 15.214], ["Ir", 5.544, 8.091, 15.35], ["Ir", 5.919, 5.396, 15.467], ["Ir", 6.3, 2.709, 15.579], ["Ir", 6.674, 0.02, 15.724]], "upper_crystal": {"fills_the_heights_above_A": 15.788, "vectors_A": [[9.8028, 0.0, 0.0], [2.2622, 11.3109, 0.0], [0.377, -2.6895, 0.1282]], "atoms_A": [["Ir", 6.674, 0.02, 15.724]]}}, "run_times": ["relaxations of the guest in the boundary's holes, on the learned potential PET-MAD (241 atoms): 756 s on 32 vCPUs (Intel Xeon).", "r²SCAN relaxation of the boundary with its guest, in our DFT code (241 atoms): 775 s on 32 vCPUs (AMD EPYC 9755).", "r²SCAN relaxation of the clean boundary, in our DFT code (239 atoms): 13 s on one H200.", "relaxations of the guest in the perfect crystal's holes, on the learned potential PET-MAD (145 atoms): 71 s on 32 vCPUs (AMD EPYC).", "r²SCAN relaxation of the guest in the perfect crystal, in our DFT code, 3 runs (144 to 145 atoms): 13 to 32 s each on one H200.", "r²SCAN single point of the perfect supercell, in our DFT code, 2 runs (144 atoms): 12 to 70 s each on one H200.", "r²SCAN single point of the guest in the perfect crystal, in our DFT code (145 atoms): 108 s on one H200.", "PBEsol relaxation of the bulk, in our DFT code (1 atoms): 6 s on 16 vCPUs (AMD EPYC).", "PBEsol single point of the guest in the perfect crystal, in our DFT code (145 atoms): 63 s on one H200.", "PBEsol single point of the perfect supercell, in our DFT code (144 atoms): 47 s on one H200.", "RPBE relaxation of the bulk, in our DFT code (1 atoms): 9 s on 16 vCPUs (AMD EPYC).", "RPBE single point of the guest in the perfect crystal, in our DFT code (145 atoms): 61 s on one H200.", "RPBE single point of the perfect supercell, in our DFT code (144 atoms): 40 s on one H200.", "r²SCAN single point of the bicrystal with its guests, in our DFT code (241 atoms): 127 s on one H100.", "r²SCAN single points of the grains' perfect crystals, in our DFT code (1 atoms): 13 s on one H200.", "PBEsol single point of the bicrystal with its guests, in our DFT code (241 atoms): 51 s on one H100.", "PBEsol single points of the grains' perfect crystals, in our DFT code (1 atoms): 9 s on one H200.", "RPBE single point of the bicrystal with its guests, in our DFT code (241 atoms): 53 s on one H100.", "RPBE single points of the grains' perfect crystals, in our DFT code (1 atoms): 13 s on one H200.", "r²SCAN single point of the bicrystal, in our DFT code (239 atoms): 85 s on one H200.", "PBEsol single point of the bicrystal, in our DFT code (239 atoms): 45 s on one H200.", "RPBE single point of the bicrystal, in our DFT code (239 atoms): 49 s on one H200.", "r²SCAN transmission in our DFT code (355 atoms): 415 s on one H100.", "PBEsol transmission in our DFT code (355 atoms): 317 s on one H100.", "LAK transmission in our DFT code (355 atoms): 409 s on one H100.", "transmission in our DFT code, with no result as it ran out of memory: 256 s on one H100.", "PBEsol+SOC transmission in our DFT code, in which at least one calculation stopped for want of memory, 2 runs: 6 to 1,127 s each on 32 vCPUs (Intel Xeon).", "PBEsol+SOC transmission in our DFT code, 2 runs (354 to 355 atoms): 4,361 to 4,566 s each on one H100.", "r²SCAN transmission in our DFT code (354 atoms): 348 s on one H200.", "PBEsol transmission in our DFT code (354 atoms): 281 s on one H200.", "LAK transmission in our DFT code (354 atoms): 348 s on one H200.", "transmission in our DFT code, with no result as it ran out of memory: 138 s on one H200.", "r²SCAN relaxation of the boundary with its guests taken out again, in our DFT code (239 atoms): 637 s on 32 vCPUs (AMD EPYC 9755)."]}